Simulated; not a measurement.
{"formula": "Bi2InSe4", "space_group": "R-3m", "property": "optical response and colour of a metal", "method": {"name": "r²SCAN+rVV10", "program": "dft", "known_error": "In our tests on 21 metals, its reflectance near 633 nm missed the measured one by 4 percentage points in the median, but by 19 to 28 in copper, TiN and AuAl₂, and in an earlier test by 38 in VN."}, "notes": ["The spectrum is that of independent particles, without local fields or spin–orbit coupling. The free electrons' damping isn't calculated, but taken as 0.1 eV. The transitions between bands are smeared by 0.1 eV, and their lifetimes, which would smooth peaks and dips, are left out.", "A reflectance is a flat surface's at normal incidence, and the colour is that of its mirror reflection in daylight. They and ε are means over polarisations. The film is free-standing and has that mean ε, and the sunlight is AM1.5G. The sphere is far smaller than the wavelength, and a value for a range is a mean over photon energy. The dip is the lowest clear local minimum from 390 to 750 nm, and its place is only rough.", "Local fields would change ε most for light polarised perpendicular to its layers.", "The lowest plasmon is taken as the first energy at which ε₁ rises through zero with an ε₂ under 2, or under 5 if that zero is sharp. The strongest peak of energy loss can lie far higher. Over 8 eV ε₁ often grazes zero, so the plasmon can be many eV wide, and another zero could have counted. Its energy hasn't been tested against measurement."], "values": {"unscreened_plasma_energy_of_free_electrons_eV": 2.87, "polarisation_of_plasmon_and_onset": "none, as they are those of the mean ε", "lowest_plasmon_eV": 16.24, "interband_onset_eV": 0.49, "reflectance_percent": {"450 nm": 50, "550 nm": 42, "633 nm": 42, "650 nm": 43}, "permittivity_at_633_nm": {"ε1": 8.9, "ε2": 14}, "dip_in_reflectance": {"wavelength_nm": 580, "reflectance_percent": 42}, "interband_ε2": {"0.5 eV": 1.3, "0.75 eV": 12, "1 eV": 10, "1.25 eV": 12, "1.5 eV": 18, "2 eV": 14, "3 eV": 24, "5 eV": 5.0}, "colour_CIELAB": {"L*": 71, "a*": 3, "b*": -7, "C*": 8}, "sunlight_absorbed_by_an_opaque_piece_percent": 55, "daylight_through_a_10_nm_film_percent": 29, "width_of_hyperbolic_range_eV": 0.0, "absorption_of_a_small_sphere_in_water_um2_per_um3": {"400 to 700 nm": 8.7, "700 to 1350 nm": 3.6}, "mean_interband_ε2_from_800_to_2500_nm": 11}, "structure": {"cell": {"a": 4.154, "c": 38.913}, "sites": [["Bi", "6c", 0, 0, 0.4261], ["In", "3a", 0, 0, 0], ["Se", "6c", 0, 0, 0.1322], ["Se", "6c", 0, 0, 0.2917]], "relaxed_in": "r²SCAN+rVV10", "starting_structure": "a calculated one from the Alexandria database"}, "ground_state": {"method": "r²SCAN+rVV10", "program": "dft", "energy_above_hull_meV_per_atom": 65, "magnetic_order": "none"}, "notes_on_the_results": {"notes": ["The mean ε₁ first rises through zero at 0.52 eV, but with an ε₂ of 7.5 that is too damped to count as a plasmon. The lowest zero that is sharp, or has little loss, is the plasmon at 16.24 eV.", "Up to 8 eV, the mean ε₂ of the transitions between bands has local peaks of 22 at 1.6 eV and 24 at 3.0 eV. It first reaches 1 at 0.49 eV. A clear window, in which it stays under 1 just above the plasmon, is looked for only where the plasmon lies under 5 eV.", "Between 0.5 and 5 eV, a small sphere of it in water absorbs with its most prominent peak at 0.51 eV, where its cross-section for each volume is 6.6 μm² per μm³ and ε is −4.8 + 7.0i for the polarisation that absorbs most. By 5 eV that cross-section has risen further, to 102. The sphere's plasmon needs ε₁ near −3.5 and a small ε₂.", "From 3.17 eV to 3.37 eV, ε₁ is negative for one polarisation and positive for another. But to count as hyperbolic it has to be larger in size than ε₂ in both, and no such range is 0.05 eV wide. Within that stretch it comes nearest at 3.33 eV, where ε is −1.5 + 20i across c and 1.9 + 27i along c."]}, "run_times": {"this_property": ["r²SCAN+rVV10 single point with independent-particle optics (7 atoms, 392 k-points, 54 empty bands): 10 min on 4 vCPUs (AMD EPYC)."]}}